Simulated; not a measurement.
{"formula": "NaAgPbCl4", "space_group": "Imma", "property": "electric field gradients and quadrupole couplings", "method": {"name": "r²SCAN+rVV10", "program": "dft", "known_error": "In our tests on 74 crystals, 83 quadrupole couplings of various elements lay typically 10% from the measured ones, and within 25% four times in five, though small ones can be far off."}, "notes": ["The gradients are for atoms at rest. Vzz is the tensor's principal value of largest size. A coupling is the size of eQVzz/h, for the isotope's tabulated quadrupole moment Q (Stone, IAEA, INDC(NDS)-0833, 2021). A site's number counts its element's sites in the structure's order.", "Spin–orbit coupling is left out, which can move the gradients at and beside Pb. In our tests it moved some heavy elements' by next to nothing, and Bi's in Bi₂Se₃ by over half.", "We haven't compared a gradient at Pb with measurement, so the known error doesn't cover it.", "The remaining notes are on the crystal's structure and ground state.", "r²SCAN+rVV10 puts Cu's and Ag's filled d levels too high, so such a compound's gap is typically 1 to 2 eV too narrow, and can close.", "With spin–orbit coupling a gap in r²SCAN+rVV10 is usually too narrow, so it needn't be nearer the real one than the gap without."], "caution": "Some of these results are doubtful; see the notes after them.", "values": {"sites": {"Na": {"Vzz_1e21_V_per_m2": 0.32, "asymmetry": 0.16, "isotope": "23Na", "quadrupole_coupling_size_MHz": 0.799, "highest_NQR_line_MHz": 0.401}, "Ag": {"Vzz_1e21_V_per_m2": -6.0, "asymmetry": 0.34}, "Pb": {"Vzz_1e21_V_per_m2": -7.21, "asymmetry": 0.84}, "Cl1": {"Vzz_1e21_V_per_m2": 6.28, "asymmetry": 0.77, "Vzz_axis": "at 12° to its shortest bond (to Ag)", "isotope": "35Cl", "quadrupole_coupling_size_MHz": 12.4, "highest_NQR_line_MHz": 6.8}, "Cl2": {"Vzz_1e21_V_per_m2": -4.25, "asymmetry": 0.97, "isotope": "35Cl", "quadrupole_coupling_size_MHz": 8.4, "highest_NQR_line_MHz": 4.81}}}, "structure": {"cell": {"a": 7.91, "b": 8.494, "c": 11.267}, "sites": [["Na", "4c", 0.25, 0.25, 0.25], ["Ag", "4e", 0, 0.25, 0.6575], ["Pb", "4a", 0, 0, 0], ["Cl", "8h", 0, 0.023, 0.2535], ["Cl", "8i", 0.2491, 0.25, 0.0009]], "relaxed_in": "r²SCAN+rVV10", "starting_structure": "a calculated one from the Alexandria database"}, "ground_state": {"method": "r²SCAN+rVV10", "program": "dft", "energy_above_hull_meV_per_atom": 62, "magnetic_order": "none"}, "notes_on_the_results": {"notes": ["By Löwdin's projections, Cl1's p orbital along the axis of Vzz holds 1.83 electrons, and the two across it 1.90 each on average; Cl2's p orbital along the axis of Vzz holds 1.91 electrons, and the two across it 1.82 each on average. These counts move charge from anions to cations, so they compare only between sites with like neighbours, and to about 0.03 electron. In our tests an imbalance of under 0.2 electron followed the gradient poorly.", "Where the asymmetry is near 1, Vzz's sign and axis say little."]}, "run_times": {"this_property": ["r²SCAN+rVV10 single point with electric field gradients (14 atoms, 5×5×5 k-mesh): 12 s on 16 vCPUs (Intel Xeon).", "r²SCAN+rVV10 single point (14 atoms, 5×5×5 k-mesh): 19 s on 16 vCPUs (Intel Xeon).", "Together these used 8.3 vCPU-minutes."]}}